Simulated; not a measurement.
{"material": "amorphous Si₆₁Al₁₅Mg₁₃B₁₁ oxynitride with 61% N", "nominal_atomic_percent": {"Al": 6.43, "B": 4.71, "Mg": 5.57, "N": 34.86, "O": 22.29, "Si": 26.14}, "how_its_cells_were_made": "The learned potential PET-MAD-S 1.6 cooled 6 melts of about 100 atoms (starting temperature 3800 to 4400 K) at 100 to 120 K/ps, with its pressure corrected to DFT's, to 45% of their starting temperature, and then to 300 K in a few ps. VASP, in r²SCAN+rVV10 without spin, then relaxed each glass's atoms and volume at 0 K. Springs kept the hot anions from pairing. So fast a quench leaves more disorder than a real glass has, and the composition may really crystallise or unmix.", "caution": "Some of these results are doubtful; see the notes after them.", "cells": 6, "density": {"method": "The volume that VASP's r²SCAN+rVV10 gave after the learned potential's quench.", "known_error": "It was 4% from the measured density (root mean square) in 45 oxide glasses and dense films.", "g_per_cm3": 2.8}, "thermal_conductivity": {"method": "Calculated by the harmonic theory of Allen and Feldman, in r²SCAN+rVV10 without spin, by our plane-wave PAW DFT code. That relaxed each cell's atoms again at its volume, to 0.003 eV/Å, and found its force constants by perturbation theory, at 500 eV and Γ. They were interpolated to 4×4×4 wavevectors, with the long-ranged forces of the Born charges. A mode's diffusivity sums its couplings to the others by the heat flux, and we gave that sum's delta function a Gaussian's standard deviation of 1.7 meV, which is four spacings of the lower half of the modes. The modes have Bose–Einstein statistics, and the structure is frozen at every temperature. Anharmonicity, the long free paths of sound waves, any electrons' heat and a film's interfaces are left out.", "known_error": "It usually reads low, and it failed its check on films. For about 55 bulk oxide glasses at room temperature, it gave a median 0.8 of the measured value, and 0.65 to 1.1 for eight in ten. About a quarter of those were measured as diffusivities, which we multiplied by our own heat capacities. For 19 oxide and nitride films the median was 0.8 too, but that range was 0.5 to 1.6, and it predicted the changes between one laboratory's films no better than assuming none. In–Zn and In–Ga–Zn oxides read 0.45 to 0.75, and no oxide of Hf or Zr could be checked. Other temperatures are nearly unchecked, and the cold values can be much lower still, as Si₃N₄'s was at 100 K.", "numerical_tests": "In tests on three to fourteen oxide cells each, other k-points, a higher cutoff or HSE06 moved the value at 300 K by under 2%. Twice the atoms moved Al₂O₃'s by 2%, and SiO₂'s by −1 ± 8%. VASP's force constants, with our own sum, agreed within 3% in two cells.", "cautions": ["Some of these results are doubtful; see the notes after them."], "at_300_k_w_per_m_k": 1.18, "its_standard_error_over_the_cells": 0.01, "by_cell_at_300_k_w_per_m_k": {"1": 1.21, "2": 1.16, "3": 1.21, "4": 1.12, "5": 1.19, "6": 1.19}, "thermal_diffusivity_at_300_k_mm2_per_s": 0.564, "by_temperature_w_per_m_k": {"100 K": 0.471, "150 K": 0.732, "200 K": 0.928, "250 K": 1.07, "300 K": 1.18, "400 K": 1.32, "500 K": 1.41, "600 K": 1.46}, "notes_on_the_results": {"cautions": ["In cell 3, halving or doubling the Gaussian changes the value at 100 K by 11%."]}}, "minimum_thermal_conductivity": {"method": "Cahill and Pohl's formula, for comparison, with the speeds of sound from Voigt's averages of VASP's r²SCAN+rVV10 elastic constants. For those a learned potential proposed how the ions follow a strain.", "known_error": "For about 75 oxides and nitrides, the value at 300 K was a median 1.0 times the measured one, and 0.7 to 1.6 for eight in ten. Such cells' Young's moduli average about a fifth under the measured ones, so the speeds are probably a tenth low.", "longitudinal_and_transverse_speeds_km_per_s": [8.5, 4.86], "at_300_k_w_per_m_k": 1.5, "at_high_temperature_w_per_m_k": 2.0}, "thermodynamics": {"method": "Our harmonic sums over the same r²SCAN+rVV10 modes of our DFT code, at constant volume.", "known_error": "They weren't checked against measurements. They leave out anharmonicity, expansion, the glass transition and the configurational entropy.", "heat_capacity_j_per_g_k": {"100 K": 0.211, "150 K": 0.374, "200 K": 0.519, "250 K": 0.643, "300 K": 0.747, "400 K": 0.902, "500 K": 1.0, "600 K": 1.07}, "vibrational_entropy_at_300_k_j_per_k_and_mole_of_atoms": 11.8, "zero_point_energy_mev_per_atom": 106.0}, "vibrations": {"method": "Our sums over the same harmonic r²SCAN+rVV10 modes and Allen–Feldman diffusivities of our DFT code, with the cells pooled. A participation ratio is 1 where all atoms share a mode's energy equally.", "known_error": "They weren't checked against measurements. In four cells of various glasses, VASP's wavenumbers agreed within about 5 cm⁻¹ (root mean square). So small a cell describes the lowest band poorly, and overstates a localised mode's participation ratio.", "columns": ["per cent of the modes", "their mean diffusivity in mm²/s", "per cent of the conductivity at 300 K", "their mean participation ratio at Γ", "per cent of the infrared intensity at Γ, by the Born charges of every cell"], "by_wavenumber_per_cm": {"0 to 100": [1.9, 1.523, 8.8, 0.23, 0.1], "100 to 200": [9.7, 0.796, 22.6, 0.38, 1.0], "200 to 300": [12.9, 0.675, 23.5, 0.43, 2.2], "300 to 400": [12.9, 0.595, 18.6, 0.48, 4.1], "400 to 500": [11.6, 0.481, 11.8, 0.46, 6.7], "500 to 600": [9.0, 0.391, 6.3, 0.41, 6.6], "600 to 700": [8.3, 0.281, 3.4, 0.32, 6.4], "700 to 800": [8.0, 0.214, 2.0, 0.27, 13.8], "800 to 900": [6.8, 0.204, 1.2, 0.2, 15.6], "900 to 1000": [6.3, 0.185, 0.8, 0.16, 16.0], "1000 to 1100": [5.7, 0.224, 0.7, 0.15, 11.1], "1100 to 1200": [4.0, 0.182, 0.3, 0.08, 7.5], "1200 to 1300": [1.4, 0.1, 0.0, 0.05, 3.1], "1300 to 1400": [0.8, 0.08, 0.0, 0.03, 3.0], "1400 to 1500": [0.4, 0.067, 0.0, 0.03, 1.3], "1500 to 1600": [0.1, 0.056, 0.0, 0.02, 0.5], "1700 to 1800": [0.1, 0.023, 0.0, 0.03, 0.1], "1800 to 1900": [0.1, 0.088, 0.0, 0.03, 0.6], "1900 to 2000": [0.1, 0.02, 0.0, 0.02, 0.3]}}, "dielectric_response": {"method": "Perturbation theory in r²SCAN+rVV10 by our DFT code, on a shifted 2×2×2 mesh, with the ions' part from the harmonic modes at Γ. One soft mode can dominate that part in a cell, so these are medians over every cell.", "known_error": "These weren't themselves checked against measurements. In 356 oxide cells both constants were a median 2% above those of a method in VASP, whose static constant erred by about 25% against measured oxides. That one was 1.6 to 1.8 times too high for five of nine films with much La or Zr, and only 0.4 to 0.6 of the four highest measured constants, those of Nb₂O₅, SrTa₂O₆, LaLuO₃ and a bismuth borate.", "electronic_dielectric_constant": 3.36, "static_dielectric_constant": 7.51, "mean_born_charges_e": {"Al": 2.74, "B": 2.0, "Mg": 2.09, "N": -2.25, "O": -1.93, "Si": 3.16}}, "notes_on_the_results": {"caution": ["In these cells, as last relaxed in r²SCAN+rVV10 by our DFT code, boron has only two neighbours within 2 Å at 3 of 28 sites. The learned potential's fast quench often leaves such atoms, which a real glass needn't have. In r²SCAN+rVV10, cells with them typically have a harmonic mode at 1,800 to 2,100 cm⁻¹, which cells without them lack."]}, "run_times": ["r²SCAN+rVV10 relaxation, perturbation theory with a field and Allen–Feldman sums in our DFT code, 6 runs (98 to 103 atoms): 305 to 382 s each on 16 vCPUs (AMD EPYC, Intel Xeon)."]}